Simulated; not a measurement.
{"formula": "Tl2MnScO6", "space_group": "P1", "property": "electric field gradients and quadrupole couplings", "method": {"name": "r²SCAN", "program": "dft", "known_error": "In our tests on 74 crystals, none a known magnet or with a U, 83 quadrupole couplings lay typically 10% from the measured ones, but small ones can be far off, and in four salts with nearly degenerate d orbitals Fe's Mössbauer splittings were mostly 1.6 to 3 times too large."}, "notes": ["The gradients are for atoms at rest. Vzz is the tensor's principal value of largest size. A coupling is the size of eQVzz/h, for the isotope's tabulated quadrupole moment Q (Stone, IAEA, INDC(NDS)-0833, 2021). A site's number counts its element's sites in the structure's order.", "Spin–orbit coupling is left out, which can move the gradients at and beside Tl. In our tests it moved some heavy elements' by next to nothing, and Bi's in Bi₂Se₃ by over half.", "We haven't compared a gradient at Tl1 and Tl2 with measurement, so the known error doesn't cover it.", "The gradients are those of the magnetic state, whose order, uneven filling of the orbitals or slight distortion can give a site a gradient or an asymmetry that the structure's symmetry forbids. Where it makes a site's atoms differ, the largest is given. An NQR line leaves out the hyperfine field of that order, which would split it.", "The remaining notes are on the crystal's structure and ground state.", "r²SCAN can choose the wrong magnetic order, or give one to a crystal that really has none."], "caution": "Some of these results are doubtful; see the notes after them.", "structure": {"cell": {"a": 5.365, "b": 5.503, "c": 5.568, "alpha": 61.94, "beta": 89.96, "gamma": 62.24}, "sites": [["Tl", "1a", 0, 0, 0], ["Tl", "1a", 0.4865, 1.0001, 0.5092], ["Mn", "1a", 0.267, 0.4589, 0.829], ["Sc", "1a", 0.7603, 0.4632, 0.3209], ["O", "1a", 0.0581, 0.3157, 0.1003], ["O", "1a", 0.1404, 0.317, 0.622], ["O", "1a", 0.4008, 0.5574, 0.075], ["O", "1a", 0.5049, 0.5607, 0.5955], ["O", "1a", 0.6484, 0.9385, 0.1277], ["O", "1a", 0.89, 0.9707, 0.6086]], "relaxed_in": "r²SCAN", "starting_structure": "a calculated one from the Alexandria database"}, "values": {"sites": {"Tl1": {"Vzz_1e21_V_per_m2": 29.6, "asymmetry": 0.33}, "Tl2": {"Vzz_1e21_V_per_m2": 30.4, "asymmetry": 0.28}, "Mn": {"Vzz_1e21_V_per_m2": -2.04, "asymmetry": 0.27, "isotope": "55Mn", "quadrupole_coupling_size_MHz": 16.3, "highest_NQR_line_MHz": 4.82}, "Sc": {"Vzz_1e21_V_per_m2": -1.74, "asymmetry": 0.42, "Vzz_axis": "towards a neighbouring O", "isotope": "45Sc", "quadrupole_coupling_size_MHz": 9.23, "highest_NQR_line_MHz": 1.94}, "O1": {"Vzz_1e21_V_per_m2": 4.89, "asymmetry": 0.7, "isotope": "17O", "quadrupole_coupling_size_MHz": 3.03, "highest_NQR_line_MHz": 0.842}, "O2": {"Vzz_1e21_V_per_m2": 5.45, "asymmetry": 0.77, "isotope": "17O", "quadrupole_coupling_size_MHz": 3.38, "highest_NQR_line_MHz": 0.928}, "O3": {"Vzz_1e21_V_per_m2": -5.3, "asymmetry": 0.96, "isotope": "17O", "quadrupole_coupling_size_MHz": 3.28, "highest_NQR_line_MHz": 0.873}, "O4": {"Vzz_1e21_V_per_m2": 6.21, "asymmetry": 0.9, "isotope": "17O", "quadrupole_coupling_size_MHz": 3.85, "highest_NQR_line_MHz": 1.03}, "O5": {"Vzz_1e21_V_per_m2": 8.38, "asymmetry": 0.13, "isotope": "17O", "quadrupole_coupling_size_MHz": 5.18, "highest_NQR_line_MHz": 1.55}, "O6": {"Vzz_1e21_V_per_m2": 7.91, "asymmetry": 0.26, "isotope": "17O", "quadrupole_coupling_size_MHz": 4.9, "highest_NQR_line_MHz": 1.45}}}, "ground_state": {"method": "r²SCAN", "program": "dft", "energy_above_hull_meV_per_atom": 105, "magnetic_order": "antiferromagnetic"}, "notes_on_the_results": {"notes": ["Where the asymmetry is near 1, Vzz's sign and axis say little.", "The remaining notes are on the crystal's structure and ground state.", "Without a U, the gap in r²SCAN of a compound with moments on an open d shell can be several times too narrow."]}, "run_times": {"this_property": ["r²SCAN single point with electric field gradients (20 atoms, 405 k-points, spin-polarised): 6.3 min on 16 vCPUs (Intel Xeon)."]}}